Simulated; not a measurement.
{"material": "WTe₂ on MoSeS", "family": "stacked monolayers of transition-metal dichalcogenides", "design": {"first": "MoSeS", "second": "WTe2"}, "what": "The band offsets of one monolayer on another. The barrier for an electron is the second sheet's conduction edge less the first's, and for a hole the first's valence edge less the second's. Where a sheet's two faces are of different elements, the one named last faces the other sheet. A polar sheet's free structure may be given either way up. No sheet's stability was tested. Structures are Cartesian, in Å.", "method": "Each free sheet is relaxed in r²SCAN+rVV10 within its structure type, after a rough relaxation in PBEsol. Its band edges against the vacuum are HSE06's, with r²SCAN's shift by spin–orbit coupling. A slightly strained common cell, relaxed in r²SCAN+rVV10, adds the dipole that joining makes. It stands for a twisted or incommensurate stack, on which the spacing and binding depend. The sheets' mixing of states and screening of each other are left out, as are excitons, and an alloy is one ordered cell. All is in VASP, without spin polarisation.", "check_against_measurements": {"summary": "Five measured barriers for electrons, all between dichalcogenides of Mo, W or Pt, were missed by 0.07 eV on average, and the difference between two that share a sheet by 0.13 eV, against 0.29 for predicting no change. Three are differences of excitons' energies that neglect their binding, so are probably too small (Baranowski 2017, Catanzaro 2023, Zhao 2024), one is converted from a valence offset (Li 2021, with Goryca 2019's gaps), and the only one from tunnelling spectra was missed by 0.26 eV (Zhang 2025). No polar sheet, no sheet of Zr, Hf or Pd, and no gap or binding energy was checked.", "properties": {"barrier for electrons": {"bar": "missed, with only five measured junctions and four independent changes, where it asks for six of each (their error in a change was 0.13 eV, against 0.29 for predicting none)", "least_change_taken_as_resolved": "0.3 eV"}}, "failed": {"barrier for holes": "an error in a change of 1.12 eV, against a bar of 0.35 and 1.07 for predicting no change, mostly through three doubtful measurements among nine"}}, "warnings": ["This is the prismatic form of WTe₂. The monolayer that is grown has the distorted 1T′ structure instead, with a far smaller gap (Tang et al., arXiv:1703.03151)."], "first": {"name": "MoSeS", "formula": "MoSeS", "structure_type": "trigonal prisms, like MoS₂", "edges_against_the_facing_vacuum_eV": {"r2SCAN": {"valence": -6.197, "conduction": -4.538}, "HSE06": {"valence": -6.444, "conduction": -4.41}, "HSE06_with_spin_orbit_shift": {"valence": -6.354, "conduction": -4.416}}, "edges_in_this_cell's_zone": ["K", "K"], "gap_eV": 1.938, "least_direct_gap_eV": 1.938, "vacuum_rise_from_far_to_facing_side_eV": 0.748, "before_relaxing": {"symbols": ["S", "Mo", "Se"], "cell": [[3.1571, 0.0, 0.0], [-1.57855, 2.734129, 0.0], [0.0, 0.0, 17.374148]], "positions": [[-0.0, 1.822753, 7.0], [0.0, 0.0, 8.576602], [-0.0, 1.822753, 10.374148]]}, "relaxed": {"symbols": ["S", "Mo", "Se"], "cell": [[3.239897, 0.0, 0.0], [-1.619949, 2.805833, 0.0], [0.0, 0.0, 17.215508]], "positions": [[-0.0, 1.870555, 7.0], [-0.0, 0.0, 8.522285], [-0.0, 1.870555, 10.215508]]}}, "second": {"name": "WTe2", "formula": "WTe2", "structure_type": "trigonal prisms, like MoS₂", "edges_against_the_facing_vacuum_eV": {"r2SCAN": {"valence": -4.834, "conduction": -3.668}, "HSE06": {"valence": -4.999, "conduction": -3.532}, "HSE06_with_spin_orbit_shift": {"valence": -4.718, "conduction": -3.578}}, "edges_in_this_cell's_zone": ["K", "K"], "gap_eV": 1.139, "least_direct_gap_eV": 1.139, "vacuum_rise_from_far_to_facing_side_eV": -0.0, "before_relaxing": {"symbols": ["Te", "W", "Te"], "cell": [[3.6025, 0.0, 0.0], [-1.80125, 3.119857, 0.0], [0.0, 0.0, 17.598054]], "positions": [[-0.0, 2.079904, 7.0], [0.0, 0.0, 8.799027], [-0.0, 2.079904, 10.598054]]}, "relaxed": {"symbols": ["Te", "W", "Te"], "cell": [[3.541878, 0.0, 0.0], [-1.770939, 3.067357, 0.0], [0.0, 0.0, 17.598324]], "positions": [[-0.0, 2.044904, 7.0], [-0.0, 0.0, 8.799162], [-0.0, 2.044904, 10.598324]]}}, "alignment": "type II, with electrons in MoSeS and holes in WTe₂, 0.45 eV apart", "barriers_from_first_into_second_eV": {"electron": 0.694, "hole": -1.493}, "stack": {"principal_strains": [[-0.0178, -0.0178], [0.0188, 0.0188]], "spacing_A": 3.614, "rigid_binding_meV_per_A2": 17.61, "rise_of_second_sheet_by_the_dipole_eV": -0.143, "before_relaxing": {"symbols": ["S", "Mo", "Se", "S", "Mo", "Se", "S", "Mo", "Se", "S", "Mo", "Se", "S", "Mo", "Se", "S", "Mo", "Se", "S", "Mo", "Se", "S", "Mo", "Se", "S", "Mo", "Se", "Te", "W", "Te", "Te", "W", "Te", "Te", "W", "Te", "Te", "W", "Te", "Te", "W", "Te", "Te", "W", "Te", "Te", "W", "Te"], "cell": [[9.546903, 0.0, 0.0], [-4.773451, 8.267861, 0.0], [0.0, 0.0, 24.305832]], "positions": [[0.0, 1.837302, 10.215508], [0.0, 0.0, 8.693223], [0.0, 1.837302, 7.0], [-1.59115, 4.593256, 10.215508], [-1.59115, 2.755954, 8.693223], [-1.59115, 4.593256, 7.0], [-3.182301, 7.349209, 10.215508], [-3.182301, 5.511907, 8.693223], [-3.182301, 7.349209, 7.0], [3.182301, 1.837302, 10.215508], [3.182301, 0.0, 8.693223], [3.182301, 1.837302, 7.0], [1.591151, 4.593256, 10.215508], [1.59115, 2.755954, 8.693223], [1.591151, 4.593256, 7.0], [0.0, 7.349209, 10.215508], [-0.0, 5.511907, 8.693223], [0.0, 7.349209, 7.0], [6.364602, 1.837302, 10.215508], [6.364602, 0.0, 8.693223], [6.364602, 1.837302, 7.0], [4.773451, 4.593256, 10.215508], [4.773451, 2.755954, 8.693223], [4.773451, 4.593256, 7.0], [3.182301, 7.349209, 10.215508], [3.182301, 5.511907, 8.693223], [3.182301, 7.349209, 7.0], [5.083451, 2.925954, 17.305832], [5.765373, 4.894492, 15.50667], [5.083451, 2.925954, 13.707508], [0.991922, 7.650446, 17.305832], [6.447294, 1.351123, 15.50667], [0.991922, 7.650446, 13.707508], [1.673843, 4.107077, 17.305832], [2.355765, 6.075615, 15.50667], [1.673843, 4.107077, 13.707508], [2.355765, 0.563708, 17.305832], [3.037686, 2.532246, 15.50667], [2.355765, 0.563708, 13.707508], [-1.735765, 5.2882, 17.305832], [-1.053843, 7.256738, 15.50667], [-1.735765, 5.2882, 13.707508], [8.493059, 1.744831, 17.305832], [-0.371922, 3.713369, 15.50667], [8.493059, 1.744831, 13.707508], [4.40153, 6.469323, 17.305832], [0.31, 0.17, 15.50667], [4.40153, 6.469323, 13.707508]]}, "relaxed": {"symbols": ["S", "Mo", "Se", "S", "Mo", "Se", "S", "Mo", "Se", "S", "Mo", "Se", "S", "Mo", "Se", "S", "Mo", "Se", "S", "Mo", "Se", "S", "Mo", "Se", "S", "Mo", "Se", "Te", "W", "Te", "Te", "W", "Te", "Te", "W", "Te", "Te", "W", "Te", "Te", "W", "Te", "Te", "W", "Te", "Te", "W", "Te"], "cell": [[9.546903, 0.0, 0.0], [-4.773451, 8.267861, 0.0], [0.0, 0.0, 24.424966]], "positions": [[0.004371, 1.837585, 10.256324], [0.000153, -0.000459, 8.717128], [0.000428, 1.837106, 7.00135], [-1.588537, 4.588414, 10.252698], [-1.590433, 2.753663, 8.715188], [-1.591143, 4.592967, 7.000481], [-3.182669, 7.348123, 10.261932], [6.365002, 5.51128, 8.716801], [-3.182216, 7.349085, 7.002274], [3.185252, 1.841169, 10.262479], [3.180793, 0.001083, 8.716951], [3.181798, 1.83702, 7.001537], [1.590132, 4.597701, 10.249994], [1.592576, 2.757102, 8.71474], [1.591352, 4.593761, 7.0], [-0.005132, 7.347331, 10.257162], [-0.000975, 5.512019, 8.712427], [-0.000493, 7.349375, 7.00109], [6.363676, 1.836198, 10.263683], [6.363191, -0.000459, 8.716951], [6.365485, 1.836373, 7.001686], [4.774233, 4.591525, 10.262344], [4.774506, 2.756334, 8.716446], [4.773889, 4.594404, 7.001636], [3.179975, 7.351031, 10.26077], [3.183391, 5.513116, 8.715848], [3.182124, 7.349337, 7.002079], [5.083394, 2.926213, 17.42449], [5.764393, 4.894423, 15.649054], [5.082689, 2.924539, 13.869505], [0.992414, 7.650298, 17.42471], [6.446355, 1.351986, 15.6504], [0.995644, 7.6526, 13.87288], [1.673734, 4.106919, 17.424847], [2.356331, 6.075255, 15.649244], [1.674732, 4.102434, 13.878262], [2.355254, 0.56353, 17.424314], [3.038667, 2.530529, 15.65052], [2.356044, 0.564075, 13.870726], [-1.735946, 5.288475, 17.424966], [-1.052752, 7.258263, 15.650224], [-1.736495, 5.293182, 13.876412], [8.493257, 1.744855, 17.424354], [-0.373465, 3.713608, 15.649953], [8.48756, 1.7449, 13.873107], [4.401424, 6.469275, 17.424104], [0.30912, 0.169626, 15.64848], [4.402846, 6.46768, 13.870419]]}}, "run_times": ["r²SCAN+rVV10 relaxation of a free sheet in VASP, on 10×10 k-points (3 atoms): 259 s on 16 vCPUs (AMD EPYC).", "r²SCAN and HSE06 bands of a free sheet in VASP, on 18×18 k-points, 2 runs (3 atoms): 279 to 364 s each on 16 vCPUs (AMD EPYC, Intel Xeon).", "r²SCAN bands of a free sheet with spin–orbit coupling in VASP, on 36×36 k-points, 2 runs (3 atoms): 435 to 452 s each on 16 vCPUs (AMD EPYC, Intel Xeon).", "r²SCAN+rVV10 relaxation of a free sheet in VASP, on 9×9 k-points (3 atoms): 290 s on 16 vCPUs (Intel Xeon).", "r²SCAN+rVV10 search for the stack's spacing in VASP, on 3×3 k-points (48 atoms): 2,176 s on 16 vCPUs (Intel Xeon).", "r²SCAN+rVV10 relaxation of the stack in VASP, on 3×3 k-points (48 atoms): 2,442 s on 16 vCPUs (Intel Xeon).", "r²SCAN+rVV10 energy and dipole of the stack in VASP, on 3×3 k-points (48 atoms): 957 s on 16 vCPUs (Intel Xeon).", "r²SCAN+rVV10 energy and dipole of the stack's lower sheet in VASP, on 3×3 k-points (27 atoms): 578 s on 16 vCPUs (AMD EPYC).", "r²SCAN+rVV10 energy and dipole of the stack's upper sheet in VASP, on 3×3 k-points (21 atoms): 420 s on 16 vCPUs (Intel Xeon)."]}